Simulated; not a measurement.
{"material": "amorphous SiO₂/largely crystalline HfO₂ with an oxide layer of 75% Sc and 25% Ba", "family": "dipole layers between amorphous silica and largely crystalline hafnia", "design": {"dopant": "Ba", "codopant": "Sc", "share": 75}, "added_cations_1e14_per_cm2": {"Ba": 1.81, "Sc": 5.44}, "method": "Learned potentials made this structure. NEP89 quenched the two films, and PET-MAD relaxed them, and then, with every mass set to 25 u, melted the middle of the stack at 5000 K, held it at 3200 K for 4.5 ps, cooled it to 1400 K in 9 ps and then to 100 K, and relaxed it. r²SCAN at 500 eV (PAW, Γ point, dipole correction) then relaxed it for up to 12 steps, towards 0.12 eV/Å. Atoms tagged 0 stayed where the potentials put them, and those tagged 2 moved as one body. The undoped stacks' and crystalline oxides' values were calculated beforehand in the DFT code, with the same PAW files. A threshold shift is the vacuum step of a blank, which is the same stack with a layer of HfO₂, less this stack's.", "check_against_measurements": "This method missed its check: for six elements, differences between mean shifts were 0.32 V off, where 0.25 was allowed and predicting no change gives 0.44. That supports a large change's direction, and not its size. The other quantities are unchecked. No measured shift was compared for Ba. Measured with Sc alone, in other stacks: −0.05 V for a whole film of its oxide, with fixed charge taken out (Adachi et al., ECS Transactions 11(4), 157, 2007).", "limits": "There is no silicon channel, gate metal or fixed charge, and the layer was put at the interface by hand. The potentials have no explicit long-range electrostatics. PET-MAD's energies favour large dipoles more than r²SCAN's do, so it probably exaggerates differences between layers. The slab's free faces can set its gap. The melt's height is fixed by an assumed volume for each oxide, which the added thickness mostly repeats.", "note": "This is one small glass. Its step scatters from glass to glass by 0.6 to 1.2 V, depending on the layer, so only the mean of many is a prediction. A state's shares are as the DFT code divides it among the atoms, and another division would give other shares.", "zero_of_the_shifts": "The blank only adds HfO₂ to HfO₂, which should shift nothing, yet its vacuum step lies 0.26 ± 0.05 V from that of the stack with no layer, for an unknown cause. So the zero of these shifts is unsure by about that much, and those from the blank were mostly more negative than the measured ones.", "threshold_shift_of_all_cells_V": {"mean": -0.555, "standard_error": 0.081, "cells": 128, "mean_from_the_stack_with_no_layer": -0.291}, "r2SCAN": {"vacuum_step_hafnia_less_silica_eV": -0.79, "slab_gap_eV": 4.253, "highest_filled_state_shares": {"O": 0.96, "Si": 0.0, "Hf": 0.04, "Sc": 0.0, "Ba": 0.0}, "lowest_empty_state_shares": {"O": 0.35, "Si": 0.01, "Hf": 0.3, "Sc": 0.33, "Ba": 0.01}, "threshold_shift_V": -0.854, "largest_force_left_eV_per_angstrom": 0.341, "dopants": {"Ba": {"effective_coordination_number": 8.12, "oxygen_bond_angstrom": 2.857, "share_of_its_oxygens_on_Si": 0.29, "share_of_its_oxygens_on_Hf": 0.71}, "Sc": {"effective_coordination_number": 4.66, "oxygen_bond_angstrom": 2.044, "share_of_its_oxygens_on_Si": 0.36, "share_of_its_oxygens_on_Hf": 0.64}}, "Si_O_Si_bridges": 44, "oxygens_on_one_Si": 8, "O_O_bonds": 0}, "structure_from_the_learned_potentials": {"cell_angstrom": [10.5, 10.5, 29.0], "elements": "O O O O O O Si Si Si O O O Si O Si Si Si Si O O O O O Si O O O Si O O Si O O O Si O O O Si O O Si O O O O O Si Si O Si O O O O O Si O O Si O Si O Si Si Si O O Si O O O O Hf Hf O Hf Hf O O Hf O O O Hf O O O O O O O Hf O Hf O O O O O Hf Hf O O O Hf Hf Hf O Hf O Hf O O O Hf O Hf O O O O O Hf O O O O O Hf O O Hf O Hf O O O Hf O O Hf Hf O O O Sc O Sc O O O Ba O Sc O Ba O Sc O O Sc Sc", "tags": "1100110000001101000110000111010110110110110000010000101110000101010101111222211212222121212221212122212221121111211212122121111222121111111122121111111111111111111", "positions_angstrom": [[1.157, 6.321, 11.41], [3.203, 4.757, 10.119], [2.245, 6.961, 6.029], [9.739, 0.756, 5.243], [0.037, 1.528, 10.673], [7.189, 10.036, 10.055], [4.377, 3.445, 6.811], [8.325, 4.834, 6.591], [2.793, 5.748, 6.958], [3.972, 4.904, 6.179], [1.731, 2.239, 8.881], [9.006, 8.667, 5.571], [4.74, 0.011, 12.306], [3.833, 9.408, 13.038], [6.05, 4.673, 8.819], [7.493, 0.223, 11.492], [5.438, 9.182, 6.647], [8.047, 7.608, 6.368], [8.058, 1.578, 7.014], [2.373, 2.68, 11.436], [3.592, 7.089, 11.021], [2.16, 9.079, 7.78], [0.265, 2.458, 6.819], [9.608, 6.411, 8.602], [4.755, 3.789, 8.371], [6.986, 4.028, 10.013], [2.445, 7.213, 13.519], [0.075, 10.477, 11.114], [3.973, 8.956, 5.972], [9.757, 4.926, 12.55], [6.451, 1.424, 6.891], [7.242, 1.795, 11.242], [5.003, 3.35, 11.431], [10.213, 9.863, 7.45], [10.385, 5.342, 11.162], [0.4, 4.059, 10.304], [1.187, 9.284, 5.372], [5.509, 6.04, 9.504], [7.438, 2.958, 14.284], [9.506, 5.06, 7.704], [9.381, 6.133, 10.166], [3.504, 3.853, 11.411], [5.422, 9.258, 8.29], [1.712, 4.614, 7.43], [3.032, 2.526, 6.697], [6.487, 8.022, 6.241], [5.645, 2.652, 6.179], [3.912, 6.177, 9.716], [9.346, 2.083, 6.153], [3.34, 6.514, 8.27], [2.411, 8.58, 6.244], [6.914, 4.845, 7.438], [6.387, 10.153, 12.572], [8.411, 7.38, 7.977], [0.426, 9.472, 9.92], [9.066, 10.338, 11.859], [1.139, 2.643, 10.325], [0.404, 7.352, 8.373], [8.251, 6.157, 5.654], [1.647, 2.975, 7.452], [6.047, 0.08, 6.088], [2.582, 6.434, 12.148], [5.942, 1.275, 8.424], [6.622, 3.269, 11.412], [10.173, 9.781, 5.829], [5.758, 10.427, 9.359], [8.738, 3.546, 5.67], [4.714, 0.09, 10.622], [0.667, 8.96, 8.394], [7.091, 3.785, 12.894], [1.096, 10.388, 12.342], [4.314, 1.394, 13.025], [5.817, 1.732, 19.231], [2.145, 4.282, 22.225], [9.142, 4.276, 22.231], [0.393, 0.14, 21.933], [0.398, 6.865, 23.326], [7.338, 5.033, 19.379], [9.124, 4.513, 20.095], [7.396, 5.391, 21.946], [0.471, 9.961, 16.422], [7.396, 0.142, 21.94], [5.647, 5.722, 23.757], [0.377, 2.862, 21.742], [3.894, 1.612, 23.326], [4.813, 4.416, 17.416], [2.143, 0.472, 23.743], [3.878, 9.797, 18.41], [5.642, 2.91, 23.71], [2.165, 0.253, 20.237], [2.153, 8.165, 23.689], [3.912, 8.114, 21.738], [0.389, 1.614, 23.325], [3.526, 2.4, 18.522], [3.903, 6.867, 23.325], [9.673, 0.985, 15.957], [9.149, 8.163, 23.703], [8.723, 3.577, 15.182], [2.149, 5.726, 23.749], [2.136, 2.912, 23.692], [5.648, 9.527, 22.221], [0.434, 4.893, 19.321], [9.145, 0.467, 23.751], [3.898, 0.142, 21.931], [5.653, 8.164, 23.701], [7.432, 0.504, 19.296], [5.578, 8.293, 18.587], [5.648, 4.276, 22.234], [4.783, 0.888, 16.305], [4.051, 0.782, 19.797], [2.178, 4.42, 20.151], [5.598, 2.539, 17.208], [5.64, 0.467, 23.749], [7.361, 9.389, 18.105], [4.283, 6.86, 18.926], [7.392, 1.613, 23.333], [7.486, 3.835, 17.825], [9.144, 9.526, 22.224], [0.698, 2.416, 13.833], [9.151, 5.72, 23.755], [3.902, 2.863, 21.745], [7.224, 6.918, 18.802], [3.9, 5.389, 21.941], [3.717, 9.765, 16.472], [9.062, 9.778, 20.103], [5.689, 9.798, 20.085], [10.482, 9.529, 14.469], [9.136, 2.91, 23.709], [7.39, 2.86, 21.748], [2.146, 9.531, 22.218], [9.192, 1.6, 19.016], [0.394, 5.388, 21.94], [3.878, 4.981, 19.093], [0.089, 3.577, 17.812], [0.305, 0.404, 19.576], [7.324, 1.309, 17.276], [2.162, 5.036, 17.757], [3.181, 4.921, 12.641], [2.044, 2.934, 17.309], [5.602, 4.482, 20.097], [0.392, 8.113, 21.74], [7.4, 6.867, 23.332], [8.933, 2.526, 17.147], [7.402, 8.111, 21.743], [1.192, 1.107, 17.697], [5.172, 8.403, 16.542], [2.671, 1.827, 14.029], [9.61, 8.266, 16.595], [1.926, 9.132, 13.725], [0.339, 9.345, 18.41], [2.83, 3.104, 15.538], [6.194, 3.024, 15.297], [3.71, 5.634, 15.381], [10.339, 6.573, 18.558], [9.054, 8.229, 18.572], [8.001, 1.48, 13.878], [7.259, 9.883, 15.455], [2.258, 0.185, 15.181], [0.664, 6.896, 16.687], [0.794, 5.558, 15.327], [2.02, 8.402, 16.221], [9.95, 0.856, 13.832], [10.397, 4.242, 14.234]]}, "structure_after_r2SCAN": {"cell_angstrom": [10.5, 10.5, 29.0], "elements": "O O O O O O Si Si Si O O O Si O Si Si Si Si O O O O O Si O O O Si O O Si O O O Si O O O Si O O Si O O O O O Si Si O Si O O O O O Si O O Si O Si O Si Si Si O O Si O O O O Hf Hf O Hf Hf O O Hf O O O Hf O O O O O O O Hf O Hf O O O O O Hf Hf O O O Hf Hf Hf O Hf O Hf O O O Hf O Hf O O O O O Hf O O O O O Hf O O Hf O Hf O O O Hf O O Hf Hf O O O Sc O Sc O O O Ba O Sc O Ba O Sc O O Sc Sc", "tags": "1100110000001101000110000111010110110110110000010000101110000101010101111222211212222121212221212122212221121111211212122121111222121111111122121111111111111111111", "positions_angstrom": [[1.18, 6.286, 11.407], [3.218, 4.737, 10.085], [2.245, 6.961, 6.029], [9.739, 0.756, 5.243], [0.027, 1.527, 10.64], [7.237, 10.047, 10.013], [4.377, 3.445, 6.811], [8.325, 4.834, 6.591], [2.793, 5.748, 6.958], [3.972, 4.904, 6.179], [1.731, 2.239, 8.881], [9.006, 8.667, 5.571], [4.821, -0.044, 12.359], [4.085, 9.354, 13.323], [6.05, 4.673, 8.819], [7.556, 0.235, 11.446], [5.438, 9.182, 6.647], [8.047, 7.608, 6.368], [8.058, 1.578, 7.014], [2.385, 2.66, 11.395], [3.602, 7.071, 10.999], [2.16, 9.079, 7.78], [0.265, 2.458, 6.819], [9.608, 6.411, 8.602], [4.755, 3.789, 8.371], [7.011, 4.043, 9.992], [2.555, 7.174, 13.466], [0.135, 10.488, 11.097], [3.973, 8.956, 5.972], [9.734, 4.968, 12.565], [6.451, 1.424, 6.891], [7.307, 1.801, 11.187], [5.037, 3.307, 11.36], [10.213, 9.863, 7.45], [10.376, 5.344, 11.178], [0.381, 4.055, 10.316], [1.187, 9.284, 5.372], [5.518, 6.042, 9.491], [7.42, 2.956, 14.272], [9.506, 5.06, 7.704], [9.388, 6.143, 10.167], [3.541, 3.808, 11.356], [5.422, 9.258, 8.29], [1.712, 4.614, 7.43], [3.032, 2.526, 6.697], [6.487, 8.022, 6.241], [5.645, 2.652, 6.179], [3.923, 6.163, 9.702], [9.346, 2.083, 6.153], [3.34, 6.514, 8.27], [2.411, 8.58, 6.244], [6.914, 4.845, 7.438], [6.475, 10.158, 12.536], [8.411, 7.38, 7.977], [0.419, 9.459, 9.908], [9.122, 10.342, 11.841], [1.126, 2.648, 10.32], [0.404, 7.352, 8.373], [8.251, 6.157, 5.654], [1.647, 2.975, 7.452], [6.047, 0.08, 6.088], [2.618, 6.371, 12.122], [5.942, 1.275, 8.424], [6.66, 3.26, 11.381], [10.173, 9.781, 5.829], [5.775, 10.412, 9.366], [8.738, 3.546, 5.67], [4.75, -0.035, 10.657], [0.667, 8.96, 8.394], [7.123, 3.781, 12.852], [1.268, 10.411, 12.217], [4.272, 1.359, 12.906], [5.91, 1.328, 19.083], [2.283, 3.693, 21.831], [9.28, 3.686, 21.837], [0.532, -0.449, 21.54], [0.537, 6.276, 22.932], [7.498, 4.864, 19.156], [9.263, 4.141, 19.752], [7.535, 4.802, 21.552], [0.671, 9.886, 16.243], [7.535, -0.448, 21.546], [5.786, 5.132, 23.364], [0.516, 2.273, 21.348], [4.033, 1.023, 22.932], [4.382, 3.848, 17.42], [2.282, -0.117, 23.349], [4.149, 9.39, 17.771], [5.78, 2.321, 23.317], [2.326, -0.376, 19.874], [2.292, 7.576, 23.296], [4.051, 7.525, 21.344], [0.528, 1.024, 22.931], [3.723, 1.528, 17.925], [4.042, 6.278, 22.932], [9.806, 0.919, 15.836], [9.287, 7.573, 23.309], [8.729, 3.529, 15.151], [2.288, 5.136, 23.355], [2.275, 2.323, 23.298], [5.787, 8.938, 21.828], [0.567, 4.747, 19.084], [9.283, -0.122, 23.357], [4.036, -0.448, 21.538], [5.792, 7.574, 23.307], [7.577, 0.205, 19.063], [5.793, 8.017, 18.004], [5.786, 3.687, 21.84], [5.211, 0.563, 15.824], [4.18, 0.159, 19.331], [2.305, 3.78, 19.698], [5.662, 2.139, 17.045], [5.778, -0.122, 23.355], [7.523, 9.183, 17.723], [4.533, 6.615, 18.472], [7.531, 1.024, 22.939], [7.473, 3.61, 17.668], [9.282, 8.937, 21.83], [0.636, 2.451, 13.637], [9.29, 5.131, 23.361], [4.041, 2.274, 21.351], [7.394, 6.661, 18.35], [4.039, 4.8, 21.547], [4.047, 9.519, 15.768], [9.201, 9.413, 19.767], [5.804, 9.285, 19.696], [10.542, 9.548, 14.276], [9.274, 2.321, 23.315], [7.529, 2.271, 21.354], [2.285, 8.942, 21.824], [9.281, 1.343, 18.885], [0.533, 4.799, 21.546], [3.964, 4.887, 19.058], [0.261, 3.472, 17.557], [0.464, 0.126, 19.35], [7.467, 1.12, 17.096], [2.185, 5.242, 17.742], [3.234, 4.865, 12.59], [2.293, 2.814, 17.297], [5.741, 4.216, 19.761], [0.531, 7.524, 21.346], [7.539, 6.278, 22.939], [9.053, 2.378, 17.097], [7.541, 7.522, 21.349], [1.22, 1.031, 17.631], [5.436, 8.039, 15.96], [2.576, 1.811, 13.838], [9.842, 8.126, 16.298], [1.912, 9.058, 13.618], [0.534, 9.105, 18.132], [2.705, 3.009, 15.422], [6.128, 3.103, 15.226], [3.973, 5.421, 15.283], [10.325, 6.356, 18.32], [9.176, 8.003, 18.186], [7.96, 1.474, 13.856], [7.584, 9.591, 15.15], [2.332, 0.179, 15.005], [0.972, 6.791, 16.601], [0.975, 5.524, 15.191], [2.174, 8.371, 15.852], [9.92, 0.924, 13.791], [10.415, 4.245, 14.24]]}, "run_times": ["melt and quench of 2 cells with the learned potential PET-MAD, 64 runs (163 atoms): 2,089 to 5,390 s each on 4 vCPUs (AMD EPYC, Intel Xeon).", "r²SCAN relaxation, 128 runs (163 atoms): 116 to 1,160 s each on 16 vCPUs (AMD EPYC, Intel Xeon).", "HSE06 single point, 4 runs (163 atoms): 442 to 1,558 s each on 16 vCPUs (AMD EPYC, Intel Xeon)."]}